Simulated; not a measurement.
{"formula": "Mg4ZrN4", "space_group": "P-1", "property": "refractive index and optical absorption", "method": {"name": "r²SCAN by independent particles, moved to HSE06's gap, without excitons, local fields, phonons or spin–orbit coupling", "program": "dft", "known_error": "In our tests on 54 crystals with direct gaps over 1.2 eV, it missed the refractive index measured below the gap by 3% on average, while Abbe numbers were about a quarter too high, and absorption near the edge was often only half the measured."}, "notes": ["The onsets share the error of HSE06's gap. In our tests on 150 semiconductors to which it gave 1 to 4 eV, HSE06 missed the measured gap by 0.3 eV on average, and was up to about 1 eV too narrow in ionic ones.", "The remaining notes are on the crystal's structure and ground state.", "The gap in r²SCAN is typically 20 to 30% too narrow, by our tests."], "structure": {"cell": {"a": 5.596, "b": 5.639, "c": 8.385, "alpha": 70.53, "beta": 81.18, "gamma": 67.37}, "sites": [["Mg", "2i", 0.2175, 0.3341, 0.2824], ["Mg", "2i", 0.2402, 0.5535, 0.9287], ["Mg", "2i", 0.2445, 0.9963, 0.0808], ["Mg", "2i", 0.2572, 0.7359, 0.5003], ["Zr", "2i", 0.2306, 0.1092, 0.7172], ["N", "2i", 0.0056, 0.0846, 0.3043], ["N", "2i", 0.0219, 0.3168, 0.8826], ["N", "2i", 0.3465, 0.3388, 0.4947], ["N", "2i", 0.4952, 0.8009, 0.8993]], "relaxed_in": "r²SCAN", "starting_structure": "a calculated one from the Materials Project"}, "values": {"refractive_index_at_long_wavelengths": 2.31, "electronic_permittivity": 5.34, "refractive_index_at_589_nm": 2.43, "refractive_index_at_589_nm_by_polarisation": {"at 27° from a": 2.39, "at 12° from b": 2.42, "at 37° from c": 2.48}, "birefringence_at_long_wavelengths": 0.088, "birefringence_at_589_nm": 0.092, "abbe_number": null, "onset_of_direct_absorption_at_1_per_μm_eV": 2.77, "onset_above_band_gap_eV": 0.36, "onset_of_direct_absorption_at_10_per_μm_eV": 3.79, "direct_absorption_at_589_nm_per_μm": 0, "efficiency_of_an_ideal_solar_cell_0.5_μm_thick_by_direct_absorption_percent": 6.7}, "ground_state": {"method": "r²SCAN", "program": "dft", "energy_above_hull_meV_per_atom": 115, "magnetic_order": "none"}, "notes_on_the_results": {"notes": ["Every transition is moved up by 0.50 eV, which makes the least direct gap 2.54 eV, as in HSE06. The band gap in HSE06 is 2.41 eV, and without phonons nothing is absorbed between the two.", "The transition across r²SCAN's least direct gap, at Γ, is weak: its Kane energy 2|p|²/m is 0.32 eV, as a mean over polarisations. The first transition at that point whose mean Kane energy is 1 eV or more lies 0.98 eV higher.", "Some polarisation reaches 1 per μm at 2.67 eV, and at 3.21 eV all of them do, a spread of 0.54 eV. The first polarisation lies at 55° from a and the last at 24° from c, 85° apart.", "Up to 10 eV, the mean ε₂, smoothed, has a peak of 8.6 at 6.1 eV.", "The mean index rises by 0.1176 from 656 to 486 nm, for an Abbe number of 12.2, which doesn't count, since the crystal absorbs at or near those wavelengths.", "Sunlight (AM1.5G) offers 7.4 mA/cm² above the band gap of 2.41 eV, of which a film 500 nm thick on a mirror, with no reflection at its front, absorbs 3.5 by direct transitions. With only the radiative loss of a perfect absorber with that gap, a film's efficiency would be 6.7%."]}, "run_times": {"this_property": ["HSE06 single point with band energies (18 atoms, 48 k-points, bands at 6 k-points): 34 s on 16 vCPUs (AMD EPYC).", "r²SCAN single point with independent-particle optics, 2 runs (18 atoms, 75 k-points): 8 s (1 k-point for the optics, 36 empty bands) and 2.3 min (62 empty bands) on 16 vCPUs (AMD EPYC).", "Together these used 47 vCPU-minutes."]}}